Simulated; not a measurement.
{"formula": "KBeAsO4", "space_group": "I-4", "property": "refractive index and optical absorption", "method": {"name": "r²SCAN by independent particles, moved to HSE06's gap, without excitons, local fields, phonons or spin–orbit coupling", "program": "dft", "known_error": "In our tests on 54 crystals with direct gaps over 1.2 eV, it missed the refractive index measured below the gap by 3% on average, while Abbe numbers were about a quarter too high, and absorption near the edge was often only half the measured."}, "notes": ["The onsets share the error of HSE06's gap. In our tests on 19 crystals other than halides to which it gave over 6 eV, HSE06 missed the measured gap, mostly an edge of absorption, by 0.65 eV on average, and was usually too narrow.", "The remaining notes are on the crystal's structure and ground state.", "The gap in r²SCAN is typically 20 to 30% too narrow, by our tests."], "caution": "The crystal's structure or ground state is in some doubt; see the notes after the results.", "structure": {"cell": {"a": 5.197, "c": 7.205}, "sites": [["K", "2a", 0, 0, 0], ["Be", "2c", 0, 0.5, 0.25], ["As", "2b", 0, 0, 0.5], ["O", "8g", 0.0956, 0.2487, 0.3675]], "relaxed_in": "r²SCAN", "starting_structure": "a calculated one from the Alexandria database"}, "values": {"refractive_index_at_long_wavelengths": 1.6, "electronic_permittivity": 2.55, "refractive_index_at_589_nm": 1.61, "birefringence_at_long_wavelengths": 0.007, "birefringence_at_589_nm": 0.007, "abbe_number": 65, "onset_of_direct_absorption_at_1_per_μm_eV": 6.98, "onset_above_band_gap_eV": 0.52, "onset_of_direct_absorption_at_10_per_μm_eV": 7.48, "direct_absorption_at_589_nm_per_μm": 0, "efficiency_of_an_ideal_solar_cell_0.5_μm_thick_by_direct_absorption_percent": 0.0}, "ground_state": {"method": "r²SCAN", "program": "dft", "energy_above_hull_meV_per_atom": 14, "magnetic_order": "none"}, "notes_on_the_results": {"notes": ["Every transition is moved up by 1.25 eV, which makes the least direct gap 6.46 eV, as in HSE06. That is also its band gap.", "The transition across r²SCAN's least direct gap, at Γ, is weak: its Kane energy 2|p|²/m is 0.34 eV, as a mean over polarisations (0.51 across c and 0.00 along c). That is summed over the 2 transitions within about 0.03 eV of the lowest. The first transition at that point whose mean Kane energy is 1 eV or more lies 0.72 eV higher.", "Direct absorption that is under 1 per μm, but can still matter in a thick piece, begins at the least direct gap of 6.46 eV.", "The polarisations' onsets lie close together: their spread, from where one reaches 1 per μm to where all do, is 0.06 eV.", "Up to 13 eV, the mean ε₂, smoothed by 0.1 eV, has peaks of 2.5 at 8.3 eV, 1.5 at 9.8 eV, 3.5 at 11.1 eV and 2.8 at 12.5 eV.", "The remaining notes are on the crystal's structure and ground state.", "The crystal lies 14 meV per atom above another structure of this formula, one built by analogy with a form of KBePO₄, in space group Pna2_1."]}, "run_times": {"this_property": ["HSE06 single point with band energies (7 atoms, 4×4×4 k-mesh, bands at 1 k-point): 8 s on 16 vCPUs (AMD EPYC).", "r²SCAN single point with independent-particle optics (7 atoms, 192 k-points, 48-point k-mesh for the optics, 47 bands, k·p interpolation between the k-points): 16 s on 4 vCPUs (AMD EPYC).", "r²SCAN single point with independent-particle optics (7 atoms, 192 k-points, 1 k-point for the optics, 14 empty bands): 6 s on 4 vCPUs (AMD EPYC).", "Together these used 3.6 vCPU-minutes."]}}